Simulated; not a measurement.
{"material": "amorphous Al₅₅Ca₂₆P₁₉ oxide", "nominal_atomic_percent": {"Al": 21.48, "Ca": 10.16, "O": 60.94, "P": 7.42}, "how_its_cells_were_made": "The learned potential PET-MAD-S 1.6 cooled 6 melts of about 99 atoms (starting temperature 3000 to 3800 K) at 66 to 83 K/ps, with its pressure corrected to DFT's, to 45% of their starting temperature, and then to 300 K in a few ps. VASP, in r²SCAN+rVV10 without spin, then relaxed each glass's atoms and volume at 0 K. Springs kept the hot anions from pairing. So fast a quench leaves more disorder than a real glass has, and the composition may really crystallise or unmix.", "cell": "Number 6 of 6. One cell's values scatter about the glass's.", "atoms_in_the_cell": {"Al": 21, "Ca": 10, "O": 59, "P": 7}, "structure": {"method": "A learned potential's quench, last relaxed in r²SCAN+rVV10 by our DFT code.", "cubic_cell_side_angstrom": 10.489, "positions_angstrom": {"Al": [[4.44, 5.58, 9.62], [0.75, 4.58, 5.69], [5.52, 6.18, 6.58], [2.45, 6.6, 5.8], [7.36, 8.37, 5.72], [2.08, 2.37, 0.99], [9.92, 2.6, 4.47], [6.29, 0.73, 2.08], [2.13, 9.52, 5.86], [8.74, 8.85, 2.45], [2.17, 3.69, 8.32], [2.17, 4.23, 3.48], [6.15, 8.66, 2.71], [4.43, 2.8, 9.38], [4.19, 8.35, 4.65], [10.17, 0.8, 1.66], [6.91, 4.56, 8.7], [9.74, 0.02, 6.43], [8.31, 2.78, 0.62], [8.41, 5.44, 5.81], [10.31, 7.77, 4.95]], "Ca": [[7.4, 5.68, 1.16], [4.45, 9.8, 9.88], [8.77, 10.09, 9.65], [4.89, 3.39, 1.86], [10.2, 6.12, 8.48], [9.37, 2.81, 8.02], [0.72, 7.81, 1.15], [7.26, 0.96, 4.78], [3.35, 0.47, 2.74], [3.92, 1.92, 5.75]], "O": [[3.38, 5.43, 2.6], [4.83, 3.8, 4.74], [4.68, 7.56, 3.0], [6.83, 2.07, 1.17], [7.01, 6.43, 9.49], [6.63, 5.42, 5.38], [10.07, 8.07, 3.26], [7.47, 7.69, 2.06], [6.62, 7.57, 7.2], [1.12, 3.09, 4.6], [2.04, 0.64, 6.83], [8.23, 9.78, 6.02], [6.67, 3.06, 7.67], [8.31, 5.12, 7.51], [9.68, 9.59, 1.19], [2.33, 8.01, 4.73], [6.03, 8.7, 4.59], [2.45, 6.19, 7.58], [1.26, 2.12, 8.8], [3.85, 7.41, 9.21], [2.84, 7.66, 1.41], [3.65, 2.01, 0.27], [9.55, 4.35, 5.07], [0.53, 6.47, 5.92], [6.6, 8.94, 9.35], [2.38, 5.04, 5.05], [5.53, 4.09, 10.04], [5.32, 5.35, 8.02], [7.47, 10.08, 2.85], [10.48, 0.13, 8.11], [7.32, 3.16, 4.68], [5.85, 0.96, 6.59], [1.42, 0.84, 1.52], [4.88, 6.27, 0.84], [4.27, 6.98, 5.77], [6.37, 4.75, 2.97], [0.73, 4.2, 7.44], [2.3, 10.37, 9.27], [1.3, 7.62, 9.29], [5.31, 1.42, 3.33], [7.85, 0.98, 8.19], [3.0, 4.52, 9.65], [5.25, 9.82, 1.6], [2.64, 8.6, 7.34], [0.75, 5.06, 2.62], [8.6, 7.17, 5.35], [8.19, 3.91, 9.8], [0.8, 3.58, 0.6], [9.41, 1.51, 0.23], [2.79, 2.89, 2.55], [9.1, 4.0, 1.77], [5.49, 1.31, 9.04], [3.62, 2.87, 7.78], [8.75, 7.98, 8.55], [10.14, 5.86, 0.5], [0.35, 9.35, 5.67], [3.56, 10.08, 4.88], [9.51, 1.67, 5.92], [9.56, 1.51, 3.14]], "P": [[1.48, 0.67, 8.3], [7.25, 7.73, 8.71], [2.53, 7.49, 8.41], [10.47, 4.63, 1.37], [6.47, 1.55, 7.85], [3.87, 6.7, 1.93], [6.24, 4.17, 4.38]]}}, "density": {"method": "The volume that VASP's r²SCAN+rVV10 gave after the learned potential's quench.", "known_error": "It was 4% from the measured density (root mean square) in 45 oxide glasses and dense films.", "g_per_cm3": 3.06}, "thermal_conductivity": {"method": "Calculated by the harmonic theory of Allen and Feldman, in r²SCAN+rVV10 without spin, by our plane-wave PAW DFT code. That relaxed the cell's atoms again at its volume, to 0.003 eV/Å, and found its force constants by perturbation theory, at 500 eV and Γ. They were interpolated to 4×4×4 wavevectors, with the long-ranged forces of the Born charges. A mode's diffusivity sums its couplings to the others by the heat flux, and we gave that sum's delta function a Gaussian's standard deviation of 1.4 meV, which is four spacings of the lower half of the modes. The modes have Bose–Einstein statistics, and the structure is frozen at every temperature. Anharmonicity, the long free paths of sound waves, any electrons' heat and a film's interfaces are left out.", "known_error": "It usually reads low, and it failed its check on films. For about 55 bulk oxide glasses at room temperature, it gave a median 0.8 of the measured value, and 0.65 to 1.1 for eight in ten. About a quarter of those were measured as diffusivities, which we multiplied by our own heat capacities. For 19 oxide and nitride films the median was 0.8 too, but that range was 0.5 to 1.6, and it predicted the changes between one laboratory's films no better than assuming none. In–Zn and In–Ga–Zn oxides read 0.45 to 0.75, and no oxide of Hf or Zr could be checked. Other temperatures are nearly unchecked, and the cold values can be much lower still, as Si₃N₄'s was at 100 K.", "at_300_k_w_per_m_k": 1.03, "along_x_y_and_z_at_300_k_w_per_m_k": [1.14, 1.03, 0.905], "by_temperature_w_per_m_k": {"100 K": 0.491, "150 K": 0.702, "200 K": 0.849, "250 K": 0.952, "300 K": 1.03, "400 K": 1.12, "500 K": 1.18, "600 K": 1.21}}, "dielectric_response": {"method": "Perturbation theory in r²SCAN+rVV10 by our DFT code, on a shifted 2×2×2 mesh, with the ions' part from the harmonic modes at Γ. One soft mode can dominate that part in a cell.", "known_error": "These weren't themselves checked against measurements. In 356 oxide cells both constants were a median 2% above those of a method in VASP, whose static constant erred by about 25% against measured oxides. That one was 1.6 to 1.8 times too high for five of nine films with much La or Zr, and only 0.4 to 0.6 of the four highest measured constants, those of Nb₂O₅, SrTa₂O₆, LaLuO₃ and a bismuth borate.", "electronic_dielectric_constant": 2.77, "static_dielectric_constant": 9.75, "mean_born_charges_e": {"Al": 2.71, "Ca": 2.43, "O": -1.79, "P": 3.44}}, "run_times": ["r²SCAN+rVV10 relaxation, perturbation theory with a field and Allen–Feldman sums in our DFT code (97 atoms): 411 s on 16 vCPUs (AMD EPYC)."]}